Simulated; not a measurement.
{"formula": "SrLa2Al2O7", "space_group": "I4/mmm", "property": "refractive index and optical absorption", "method": {"name": "r²SCAN by independent particles, moved to HSE06's gap, without excitons, local fields, phonons or spin–orbit coupling", "program": "dft", "known_error": "In our tests on 54 crystals with direct gaps over 1.2 eV, it missed the refractive index measured below the gap by 3% on average, while Abbe numbers were about a quarter too high, and absorption near the edge was often only half the measured."}, "notes": ["r²SCAN misplaces the f levels of La, so the transitions from or to them are unreliable.", "Coordinates of k are in the reciprocal axes of the conventional cell.", "The remaining notes are on the crystal's structure and ground state.", "The gap in r²SCAN is typically 20 to 30% too narrow, by our tests."], "structure": {"cell": {"a": 3.751, "c": 20.582}, "sites": [["Sr", "2a", 0, 0, 0], ["La", "4e", 0, 0, 0.1801], ["Al", "4e", 0, 0, 0.4107], ["O", "2b", 0, 0, 0.5], ["O", "4e", 0, 0, 0.2992], ["O", "8g", 0, 0.5, 0.099]], "relaxed_in": "r²SCAN", "starting_structure": "a calculated one from the Materials Project"}, "values": {"refractive_index_at_long_wavelengths": 1.95, "electronic_permittivity": 3.82, "refractive_index_at_589_nm": 1.98, "refractive_index_at_589_nm_by_polarisation": {"across c": 1.97, "along c": 2.0}, "birefringence_at_long_wavelengths": 0.025, "birefringence_at_589_nm": 0.026, "abbe_number": 48, "onset_of_direct_absorption_at_1_per_μm_eV": 5.51, "onset_above_band_gap_eV": 1.14, "onset_of_direct_absorption_at_10_per_μm_eV": 6.31, "direct_absorption_at_589_nm_per_μm": 0, "efficiency_of_an_ideal_solar_cell_0.5_μm_thick_by_direct_absorption_percent": 0.0}, "ground_state": {"method": "r²SCAN", "program": "dft", "energy_above_hull_meV_per_atom": 8, "magnetic_order": "none"}, "notes_on_the_results": {"notes": ["Every transition is moved up by 1.07 eV, which makes the least direct gap 4.67 eV, as in HSE06. The band gap in HSE06 is 4.38 eV, and without phonons nothing is absorbed between the two.", "The transition across r²SCAN's least direct gap, at the zone-boundary point k = (0, 0, 1), is weak: its Kane energy 2|p|²/m is 0.20 eV, as a mean over polarisations (0.30 across c and 0.00 along c). That is summed over the 2 transitions within about 0.03 eV of the lowest. The first transition at that point whose mean Kane energy is 1 eV or more lies 1.43 eV higher.", "Direct absorption that is under 1 per μm, but can still matter in a thick piece, begins at the least direct gap of 4.67 eV.", "Some polarisation reaches 1 per μm at 4.93 eV, and at 5.80 eV all of them do, a spread of 0.86 eV. By axis, it is first reached at 4.93 eV across c and 5.80 eV along c.", "Up to 12 eV, the mean ε₂, smoothed, has a peak of 7.1 at 9.6 eV.", "The onsets share the error of HSE06's gap. In our tests on crystals other than halides to which it gave 4 to 6 eV, HSE06 missed 14 measured band gaps by 0.4 eV on average, nearly always too narrow, and 28 edges of absorption by as much, either way."]}, "run_times": {"this_property": ["HSE06 single point with band energies (12 atoms, 49 k-points, bands at 6 k-points): 23 s on 16 vCPUs (Intel Xeon).", "r²SCAN single point with independent-particle optics, 2 runs (12 atoms, 128 k-points): 8 s (1 k-point for the optics, 50 empty bands) and 3.5 min (63 empty bands) on 4 vCPUs (AMD EPYC).", "Together these used 21 vCPU-minutes."]}}